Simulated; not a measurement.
{"formula": "Sc5RuIn4", "space_group": "P4/mmm", "property": "magnetic moments under pressure", "method": {"name": "r²SCAN, from cells of slightly less and more volume with the shape and atoms relaxed, at 0 K", "program": "dft", "known_error": "In our tests of r²SCAN on three strongly magnetic metals, the net moment's fall with pressure was within 12% of the measured one in two of them, but three times too small in YFe₂, and in 29 crystals whose d ln m/d ln V was 1 or more, another meta-GGA found no magnetic order in half, and typically differed by a factor of two in the rest."}, "notes": ["The remaining notes are on the crystal's structure and ground state.", "r²SCAN can give a metal moments that are too large, or that the real one lacks, and can choose the wrong order."], "caution": "The crystal's structure or ground state is in some doubt; see the notes after the results.", "values": {"log_moment_slope_with_log_volume": 1.29, "hydrostatic_bulk_modulus_GPa": 77.5}, "structure": {"cell": {"a": 3.25, "c": 20.067}, "sites": [["Sc", "1a", 0, 0, 0], ["Sc", "2g", 0, 0, 0.212], ["Sc", "2g", 0, 0, 0.4242], ["Ru", "1d", 0.5, 0.5, 0.5], ["In", "2h", 0.5, 0.5, 0.1059], ["In", "2h", 0.5, 0.5, 0.3159]], "relaxed_in": "r²SCAN", "starting_structure": "a calculated one from the Alexandria database"}, "ground_state": {"method": "r²SCAN", "program": "dft", "energy_above_hull_meV_per_atom": 8, "magnetic_order": "ferrimagnetic", "kind_of_order_is_decided_in_this_method": false}, "notes_on_the_results": {"notes": ["With 2% less and more volume (steps of 0.02 in ln V), and the shape and atoms relaxed, in the same magnetic order, the pressure changes by +1.59 and −1.51 GPa, which is a bulk modulus of 77.5 GPa. Each 1% of volume changes a by 0.08% and c by 0.84%.", "The integral of the spin density's size, which is 0.17 μB per atom, changes by −2.92% when squeezed and by +2.25% when stretched, so d ln m/d ln V is 1.29. The net moment changes by +0.019 and −0.012 μB per formula unit.", "The remaining notes are on the crystal's structure and ground state.", "The magnetic order is undecided, since the lowest states are too close to rank with confidence."]}, "run_times": {"this_property": ["r²SCAN relaxation in a fixed cell, 7 runs (10 atoms, 484 k-points, spin-polarised): from 19 s (1 step) to 38 s (4 steps) on 16 vCPUs (AMD EPYC), summing to 3.5 min."]}}